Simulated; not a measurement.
{"formula": "La3Sc", "space_group": "Pm-3m", "property": "relaxed structure and formation energy", "method": {"name": "r²SCAN", "program": "dft", "known_error": "On alloys and other crystals with few anions or none in our tests, it missed measured formation enthalpies by 0.05 eV per atom and volumes by 1.5% on average. Its competing phases and elements may have used any of our builds. Put on one zero, their energies agreed within 0.13 meV per atom in nine of ten, but about one magnetic run in fifty ended in another state."}, "notes": ["A learned potential took the relaxation's first steps, and DFT finished it. No distortion of lower symmetry was looked for, except any that an order of spins or orbitals brings, so the crystal may be unstable against one.", "The hull is built from a list of measured and predicted phases of these elements, in the same method. Most of those were relaxed by a learned potential and then loosely by DFT, which in a few left the potential's cell as it was.", "In our tests the cohesive energies of 22 transition metals missed by 0.4 eV per atom on average, and a compound carries its elements' errors in proportion.", "The states at the Fermi level are averaged over about 0.1 eV.", "The formation energy is relative to double hcp La and hcp Sc (ferromagnetic in r²SCAN, unlike the real metal; the moments lower that metal by about 40 meV per Sc atom)."], "values": {"formation_energy_eV_per_atom": 0.048, "energy_above_hull_meV_per_atom": 48, "cohesive_energy_eV_per_atom": 3.91, "band_gap_eV": 0.0, "states_at_fermi_level_per_eV_per_atom": 1.16, "unenhanced_sommerfeld_coefficient_mJ_per_K2_per_mol_of_atoms": 2.73, "density_g_per_cm3": 5.67, "volume_Å3_per_atom": 33.81, "magnetic_order": "none", "dimensions_of_bonding": 3, "is_polar": false, "nearest_neighbours_Å": {"La–La": 3.63, "La–Sc": 3.63}, "neighbours": {"La": "8 La at 3.63 Å and 4 Sc at 3.63 Å [cuboctahedron]", "Sc": "12 La at 3.63 Å [cuboctahedron]"}, "lowest_mixture_of_other_formulas": [{"formula": "La", "share_of_atoms": 0.75}, {"formula": "Sc", "share_of_atoms": 0.25}], "energy_above_that_mixture_meV_per_atom": 48}, "structure": {"cell": {"a": 5.133}, "sites": [["La", "3c", 0, 0.5, 0.5], ["Sc", "1a", 0, 0, 0]], "relaxed_in": "r²SCAN", "before_relaxation": {"source": "a calculated one from the Alexandria database", "space_group": "Pm-3m", "cell": {"a": 5.105}, "sites": [["La", "3c", 0, 0.5, 0.5], ["Sc", "1a", 0, 0, 0]]}}, "notes_on_the_results": {"notes": ["Another structure of this formula, one built by analogy with a form of Ho₃Sc, in space group P6_3/mmc, lies 9 meV per atom above the crystal.", "No lower state came from starting with parallel or opposed spins."]}, "run_times": {"relaxation_and_ground_state": ["The learned potential PET-MAD, first guess at the structure, which DFT may not use (4 atoms): 15 s on 4 vCPUs (AMD EPYC).", "r²SCAN single point, 13 runs: from 3 s (4 atoms, 256 k-points, light settings) to 29 s (8 atoms, 128 k-points, spin-polarised, light settings) on 4 vCPUs (Intel Xeon), summing to 2.3 min.", "r²SCAN relaxation, 2 runs (4 atoms, 4 steps): 7 s (500 k-points) and 19 s (1,458 k-points) on 4 vCPUs (Intel Xeon).", "r²SCAN single point with band energies (4 atoms, 500 k-points, bands at 78 k-points): 7 s on 4 vCPUs (Intel Xeon).", "Together these used 12 vCPU-minutes."]}}